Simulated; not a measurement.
{"material": "amorphous SiO₂/largely crystalline HfO₂ with an oxide layer of 50% Gd and 50% Yb", "family": "dipole layers between amorphous silica and largely crystalline hafnia", "design": {"dopant": "Gd", "codopant": "Yb", "share": 50}, "added_cations_1e14_per_cm2": {"Gd": 3.63, "Yb": 3.63}, "method": "Learned potentials made this structure. NEP89 quenched the two films, and PET-MAD relaxed them, and then, with every mass set to 25 u, melted the middle of the stack at 5000 K, held it at 3200 K for 4.5 ps, cooled it to 1400 K in 9 ps and then to 100 K, and relaxed it. r²SCAN in VASP at 420 eV (PAW, Γ point, dipole correction) then relaxed it for up to 12 steps, towards 0.12 eV/Å. Atoms tagged 0 stayed where the potentials put them, and those tagged 2 moved as one body. A threshold shift is the vacuum step of a blank, which is the same stack with a layer of HfO₂, less this stack's. The learned potential is poor for open 4f shells, so it melted Y in place of Gd, and only the DFT relaxation tells the two apart. There Gd is trivalent, with its 4f electrons held in the core, so their levels are left out of the gap. The learned potential is poor for open 4f shells, so it melted Lu in place of Yb, and only the DFT relaxation tells the two apart. There Yb is trivalent, with its 4f electrons held in the core, so their levels are left out of the gap. Our DFT code has no PAW file of Eu, Gd or Yb with 4f in the core, so VASP calculated these cells. The undoped ones are our DFT code's.", "check_against_measurements": "This method missed its check: for six elements, differences between mean shifts were 0.32 V off, where 0.25 was allowed and predicting no change gives 0.44. That supports a large change's direction, and not its size. The other quantities are unchecked. Measured with Gd alone, in other stacks: about −0.35 V from a cap of unknown dose, though +0.11 V without the gate's silicon overlayer (Caraveo-Frescas et al., Applied Physics Letters, 2012). No measured shift was compared for Yb.", "limits": "There is no silicon channel, gate metal or fixed charge, and the layer was put at the interface by hand. The potentials have no explicit long-range electrostatics. PET-MAD's energies favour large dipoles more than r²SCAN's do, so it probably exaggerates differences between layers. The slab's free faces can set its gap. The melt's height is fixed by an assumed volume for each oxide, which the added thickness mostly repeats.", "note": "This is one small glass. Its step scatters from glass to glass by 0.6 to 1.2 V, depending on the layer, so only the mean of many is a prediction. A state's shares are of its weight inside VASP's PAW spheres, and another division would give other shares.", "zero_of_the_shifts": "The blank only adds HfO₂ to HfO₂, which should shift nothing, yet its vacuum step lies 0.26 ± 0.05 V from that of the stack with no layer, for an unknown cause. So the zero of these shifts is unsure by about that much, and those from the blank were mostly more negative than the measured ones.", "threshold_shift_of_all_cells_V": {"mean": -0.424, "standard_error": 0.083, "cells": 128, "mean_from_the_stack_with_no_layer": -0.159}, "r2SCAN": {"vacuum_step_hafnia_less_silica_eV": -2.284, "slab_gap_eV": 3.662, "highest_filled_state_shares": {"O": 0.96, "Si": 0.0, "Hf": 0.0, "Gd": 0.03, "Yb": 0.0}, "lowest_empty_state_shares": {"O": 0.14, "Si": 0.0, "Hf": 0.86, "Gd": 0.0, "Yb": 0.0}, "threshold_shift_V": 0.823, "largest_force_left_eV_per_angstrom": 1.071, "dopants": {"Gd": {"effective_coordination_number": 4.55, "oxygen_bond_angstrom": 2.251, "share_of_its_oxygens_on_Si": 0.72, "share_of_its_oxygens_on_Hf": 0.33}, "Yb": {"effective_coordination_number": 5.22, "oxygen_bond_angstrom": 2.196, "share_of_its_oxygens_on_Si": 0.5, "share_of_its_oxygens_on_Hf": 0.64}}, "Si_O_Si_bridges": 39, "oxygens_on_one_Si": 18, "O_O_bonds": 0}, "structure_from_the_learned_potentials": {"cell_angstrom": [10.5, 10.5, 29.0], "elements": "O Si O O O O O O O O O O O Si Si Si O O Si Si O O O O Si Si O Si Si O Si O Si O O O O Si O Si Si O O O Si O O O O O Si O O O O O O O Si O Si O Si O O Si Si Si Si O O O Hf O O Hf Hf O O O O O O O O O O O O Hf O O O Hf O Hf O O O O O O Hf O Hf O O Hf Hf Hf O O Hf O O O Hf Hf O O O O Hf O Hf Hf O Hf O Hf O Hf O O Hf Hf O O O Hf O O O Hf O O O O O Gd O O Gd O Yb O Yb Yb O Gd O Yb O Gd", "tags": "01100111000100001100110111110001100100111000001010010110000111100011001111121122222111212221111211212221112211212222112211212122112221122211121211111111111111111111", "positions_angstrom": [[9.02, 7.674, 6.062], [6.996, 0.101, 13.466], [3.129, 7.753, 10.815], [6.569, 7.898, 8.672], [5.704, 0.952, 7.714], [2.796, 9.882, 12.576], [8.344, 0.89, 13.976], [2.525, 1.776, 9.694], [7.184, 9.766, 6.124], [5.627, 4.313, 5.496], [6.888, 3.154, 7.38], [0.337, 3.558, 12.309], [9.786, 10.264, 6.022], [10.114, 6.482, 6.4], [3.222, 9.884, 6.342], [6.782, 3.162, 5.752], [10.166, 8.22, 12.666], [1.975, 4.01, 17.859], [4.653, 4.762, 6.762], [9.652, 3.538, 6.036], [5.629, 6.067, 10.412], [0.551, 7.241, 10.38], [3.261, 10.345, 7.894], [5.69, 2.091, 9.826], [5.238, 5.819, 12.013], [2.057, 6.8, 9.95], [1.899, 9.799, 10.1], [9.791, 7.365, 11.369], [9.175, 4.836, 8.658], [6.327, 1.685, 5.262], [5.993, 0.391, 6.19], [7.048, 10.192, 9.907], [3.128, 9.363, 11.064], [0.166, 2.249, 5.895], [3.303, 5.57, 6.337], [9.357, 5.862, 11.894], [5.41, 5.811, 7.727], [2.508, 6.942, 6.754], [4.504, 10.152, 10.611], [1.739, 5.183, 16.606], [7.741, 8.836, 9.364], [2.224, 7.022, 8.346], [3.272, 8.268, 6.262], [9.987, 6.098, 7.992], [8.67, 9.215, 6.552], [1.891, 0.118, 5.721], [8.535, 8.034, 10.532], [4.352, 3.371, 7.598], [8.263, 3.345, 12.069], [10.084, 5.055, 5.59], [0.534, 0.724, 6.424], [9.786, 4.185, 9.996], [1.067, 7.062, 6.042], [6.611, 5.241, 12.745], [7.435, 2.857, 16.548], [8.748, 9.251, 8.174], [8.274, 3.358, 5.18], [9.363, 3.619, 7.62], [5.638, 2.512, 8.187], [2.74, 4.975, 15.396], [5.857, 0.567, 10.559], [4.129, 4.6, 12.243], [9.566, 4.286, 11.591], [4.597, 10.316, 5.622], [0.81, 0.624, 8.054], [6.348, 6.304, 8.927], [7.274, 3.898, 13.297], [2.237, 0.598, 13.552], [2.168, 0.381, 8.944], [7.698, 5.417, 8.922], [6.344, 0.746, 12.122], [2.268, 5.256, 10.243], [0.111, 7.906, 18.124], [5.483, 6.383, 18.088], [5.797, 1.133, 17.818], [2.009, 0.87, 23.387], [2.19, 10.289, 19.674], [5.588, 8.93, 18.133], [3.758, 7.268, 23.818], [3.758, 10.076, 23.759], [7.257, 10.077, 23.767], [7.26, 2.019, 23.817], [3.759, 4.826, 23.764], [3.884, 0.931, 19.72], [7.34, 3.77, 20.221], [3.65, 6.266, 19.768], [8.998, 4.873, 21.811], [4.027, 7.938, 16.167], [9.007, 7.594, 22.003], [9.008, 0.872, 23.389], [5.507, 10.121, 21.806], [2.739, 2.112, 13.125], [2.002, 6.516, 17.589], [5.553, 10.304, 19.615], [0.254, 9.285, 19.935], [2.009, 6.12, 23.391], [8.853, 9.029, 18.11], [6.077, 3.025, 14.038], [8.997, 10.121, 21.805], [5.888, 0.084, 14.696], [7.256, 4.828, 23.772], [5.507, 4.872, 21.81], [5.51, 0.871, 23.391], [9.256, 1.38, 18.629], [5.485, 5.108, 19.706], [7.247, 7.065, 16.172], [3.758, 2.017, 23.817], [0.259, 3.457, 22.291], [0.186, 2.629, 17.914], [1.979, 5.116, 19.727], [2.006, 4.868, 21.809], [9.079, 6.533, 18.03], [3.76, 8.706, 22.288], [2.009, 2.342, 22.0], [5.509, 7.593, 22.006], [2.006, 10.117, 21.804], [3.926, 7.658, 18.25], [9.111, 5.236, 19.747], [0.256, 10.076, 23.757], [0.259, 7.268, 23.817], [3.793, 8.923, 20.069], [7.17, 0.981, 19.975], [0.259, 8.705, 22.287], [2.145, 9.039, 18.045], [7.258, 3.462, 22.294], [8.829, 10.243, 19.716], [7.26, 7.27, 23.82], [3.759, 3.457, 22.291], [0.301, 3.795, 20.098], [7.338, 2.521, 18.593], [0.26, 2.017, 23.816], [9.007, 6.123, 23.394], [5.511, 2.344, 22.005], [5.588, 3.661, 18.389], [7.213, 7.587, 18.205], [5.51, 6.122, 23.395], [9.009, 2.345, 22.003], [0.257, 4.827, 23.762], [7.293, 6.244, 19.79], [5.95, 1.773, 15.842], [3.629, 3.755, 20.128], [2.008, 7.591, 22.002], [0.377, 6.435, 19.746], [7.258, 8.711, 22.291], [2.75, 0.211, 15.025], [8.479, 4.134, 14.365], [0.588, 0.544, 13.611], [8.975, 3.933, 18.213], [0.036, 2.307, 16.043], [8.53, 5.059, 16.302], [1.638, 1.364, 18.552], [4.206, 2.583, 16.068], [2.382, 3.369, 11.096], [0.184, 5.108, 16.263], [9.929, 2.39, 14.037], [0.21, 8.452, 16.11], [2.267, 8.969, 15.905], [3.837, 3.647, 14.194], [4.962, 7.087, 12.988], [5.777, 7.993, 14.746], [7.466, 9.042, 13.537], [3.758, 2.505, 18.263], [7.24, 8.931, 20.135], [9.621, 9.378, 14.244]]}, "structure_after_r2SCAN": {"cell_angstrom": [10.5, 10.5, 29.0], "elements": "O Si O O O O O O O O O O O Si Si Si O O Si Si O O O O Si Si O Si Si O Si O Si O O O O Si O Si Si O O O Si O O O O O Si O O O O O O O Si O Si O Si O O Si Si Si Si O O O Hf O O Hf Hf O O O O O O O O O O O O Hf O O O Hf O Hf O O O O O O Hf O Hf O O Hf Hf Hf O O Hf O O O Hf Hf O O O O Hf O Hf Hf O Hf O Hf O Hf O O Hf Hf O O O Hf O O O Hf O O O O O Gd O O Gd O Yb O Yb Yb O Gd O Yb O Gd", "tags": "01100111000100001100110111110001100100111000001010010110000111100011001111121122222111212221111211212221112211212222112211212122112221122211121211111111111111111111", "positions_angstrom": [[9.02, 7.674, 6.062], [7.1, 0.109, 13.254], [3.155, 7.845, 10.745], [6.569, 7.898, 8.672], [5.704, 0.952, 7.714], [2.848, 9.811, 12.725], [8.358, 0.962, 13.899], [2.557, 1.821, 9.583], [7.184, 9.766, 6.124], [5.627, 4.313, 5.496], [6.888, 3.154, 7.38], [0.288, 3.621, 12.318], [9.786, 10.264, 6.022], [10.114, 6.482, 6.4], [3.222, 9.884, 6.342], [6.782, 3.162, 5.752], [10.26, 8.282, 12.678], [2.893, 4.366, 17.357], [4.653, 4.762, 6.762], [9.652, 3.538, 6.036], [5.692, 6.074, 10.413], [0.591, 7.428, 10.323], [3.261, 10.345, 7.894], [5.673, 2.141, 9.81], [5.202, 5.964, 11.963], [2.058, 6.885, 9.943], [1.904, 9.939, 10.223], [9.856, 7.523, 11.326], [9.175, 4.836, 8.658], [6.327, 1.685, 5.262], [5.993, 0.391, 6.19], [6.989, 10.202, 9.834], [3.148, 9.418, 11.121], [0.166, 2.249, 5.895], [3.303, 5.57, 6.337], [9.471, 6.004, 11.812], [5.41, 5.811, 7.727], [2.508, 6.942, 6.754], [4.493, 10.246, 10.696], [2.84, 5.554, 16.121], [7.725, 8.857, 9.347], [2.224, 7.022, 8.346], [3.272, 8.268, 6.262], [9.987, 6.098, 7.992], [8.67, 9.215, 6.552], [1.891, 0.118, 5.721], [8.558, 8.121, 10.528], [4.352, 3.371, 7.598], [8.148, 3.759, 11.764], [10.084, 5.055, 5.59], [0.534, 0.724, 6.424], [9.954, 4.265, 9.947], [1.067, 7.062, 6.042], [6.603, 5.652, 12.981], [8.477, 2.642, 15.95], [8.748, 9.251, 8.174], [8.274, 3.358, 5.18], [9.363, 3.619, 7.62], [5.638, 2.512, 8.187], [3.998, 5.29, 15.077], [5.855, 0.623, 10.497], [4.293, 4.627, 12.135], [9.633, 4.425, 11.521], [4.597, 10.316, 5.622], [0.81, 0.624, 8.054], [6.348, 6.304, 8.927], [7.456, 4.259, 13.144], [2.279, 0.756, 13.496], [2.168, 0.381, 8.944], [7.698, 5.417, 8.922], [6.451, 0.874, 11.992], [2.259, 5.376, 10.353], [1.139, 8.288, 17.622], [6.519, 6.757, 17.427], [6.643, 1.473, 17.426], [3.007, 1.263, 22.77], [3.148, 10.618, 19.056], [6.566, 9.289, 17.584], [4.756, 7.662, 23.202], [4.756, 10.469, 23.143], [8.254, 10.471, 23.15], [8.257, 2.412, 23.201], [4.756, 5.22, 23.148], [4.815, 1.262, 19.273], [8.33, 4.142, 19.596], [4.703, 6.638, 19.161], [9.996, 5.266, 21.194], [4.898, 8.148, 15.657], [10.005, 7.988, 21.387], [10.005, 1.266, 22.773], [6.504, 10.514, 21.189], [2.885, 2.126, 12.857], [3.023, 6.829, 17.172], [6.507, 10.667, 19.061], [1.224, 9.658, 19.379], [3.006, 6.514, 22.775], [9.838, 9.446, 17.482], [6.433, 3.197, 13.805], [9.995, 10.515, 21.189], [6.024, 0.151, 14.476], [8.254, 5.222, 23.156], [6.505, 5.266, 21.194], [6.507, 1.265, 22.774], [10.232, 1.774, 18.098], [6.49, 5.464, 19.054], [8.428, 7.576, 15.585], [4.756, 2.41, 23.2], [1.257, 3.851, 21.675], [1.154, 3.008, 17.458], [2.988, 5.556, 19.14], [3.004, 5.262, 21.192], [10.067, 6.926, 17.524], [4.758, 9.1, 21.672], [3.007, 2.735, 21.383], [6.506, 7.987, 21.389], [3.003, 10.511, 21.188], [4.895, 8.052, 17.671], [10.05, 5.584, 19.137], [1.254, 10.47, 23.14], [1.257, 7.662, 23.2], [4.772, 9.287, 19.488], [8.159, 1.331, 19.39], [1.257, 9.099, 21.671], [3.088, 9.329, 17.465], [8.256, 3.856, 21.678], [9.813, 10.625, 19.107], [8.258, 7.664, 23.203], [4.757, 3.851, 21.674], [1.261, 4.172, 19.49], [8.294, 2.825, 17.961], [1.258, 2.411, 23.2], [10.005, 6.516, 22.778], [6.508, 2.738, 21.389], [6.598, 4.039, 17.701], [8.203, 7.984, 17.662], [6.507, 6.515, 22.779], [10.006, 2.739, 21.387], [1.255, 5.22, 23.146], [8.252, 6.628, 19.219], [6.67, 1.813, 15.41], [4.651, 4.18, 19.554], [3.006, 7.985, 21.385], [1.356, 6.794, 19.202], [8.256, 9.104, 21.675], [2.888, 0.523, 14.95], [8.765, 4.469, 14.065], [0.651, 0.68, 13.56], [9.895, 4.339, 17.55], [0.925, 2.947, 15.571], [9.782, 5.63, 15.663], [2.585, 1.736, 18.067], [4.867, 2.551, 15.736], [2.306, 3.392, 10.978], [1.379, 5.674, 15.509], [9.997, 2.484, 14.108], [1.103, 8.533, 15.631], [3.102, 8.954, 14.943], [4.212, 3.477, 13.951], [4.842, 7.361, 12.704], [6.451, 7.542, 14.239], [7.635, 9.103, 13.16], [4.694, 2.811, 17.831], [8.246, 9.296, 19.533], [9.776, 9.362, 14.36]]}, "run_times": ["melt and quench of 2 cells with the learned potential PET-MAD, 64 runs (164 atoms): 2,868 to 4,470 s each on 4 vCPUs (AMD EPYC, Intel Xeon).", "r²SCAN relaxation in VASP, 128 runs (164 atoms): 917 to 5,126 s each on 16 vCPUs (AMD EPYC, Intel Xeon).", "HSE06 single point in VASP, 4 runs (164 atoms): 1,371 to 2,022 s each on 16 vCPUs (AMD EPYC, Intel Xeon)."]}